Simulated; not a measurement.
{"formula": "Ti3SeBr7", "space_group": "P3", "property": "refractive index and optical absorption", "method": {"name": "r²SCAN+U+rVV10 by independent particles, moved to HSE06's gap, without excitons, local fields, phonons or spin–orbit coupling", "program": "dft", "known_error": "We have no test on magnets, and in our tests on 54 other crystals with direct gaps over 1.2 eV, it missed the refractive index measured below the gap by 3% on average."}, "notes": ["In a magnet one shift for all transitions is crude, and those within an ion's own shell, which colour many such crystals, are missing. Local fields would lower the index and the absorption most for light polarised perpendicular to its layers. In our tests on four layered semiconductors, that index less the one within the layers was 0.2 to 0.6 too high, so a large birefringence may be half the real one, and a small one many times too small or of the wrong sign.", "HSE06 can hold up moments and open a false gap in a compound that is really a metal, as many with one d electron or a mixed valence are.", "The onsets share the error of HSE06's gap. In our tests on 44 magnetic insulators of 3d metals, HSE06 missed the measured gap, mostly an edge of absorption, by 0.7 eV on average, and was usually too wide.", "The remaining notes are on the crystal's structure and ground state.", "In our tests on five chlorides and bromides, the gap in r²SCAN with a U was up to 1.5 eV too narrow.", "r²SCAN+U+rVV10 can choose the wrong magnetic order, or give one to a crystal that really has none.", "A U can give moments to a compound with one d electron that really has none, as it does the metal SrVO₃, and VO₂, whose ions really pair.", "With a U, an order of the d orbitals can distort a crystal far more than it really does."], "caution": "The crystal's structure or ground state is in some doubt; see the notes after the results.", "structure": {"cell": {"a": 7.439, "c": 6.203}, "sites": [["Ti", "3d", 0.1579, 0.3171, 0], ["Se", "1a", 0, 0, 0.2451], ["Br", "1b", "1/3", "2/3", 0.7515], ["Br", "3d", 0.0059, 0.4996, 0.2282], ["Br", "3d", 0.3277, 0.1712, 0.7515]], "relaxed_in": "r²SCAN+U+rVV10 (U = 1.4 eV on Ti)", "starting_structure": "a calculated one, made by putting other elements into a structure from the Materials Project or the Crystallography Open Database and relaxing it with the learned potential PET-OMat"}, "values": {"refractive_index_at_long_wavelengths": 2.23, "electronic_permittivity": 4.98, "refractive_index_at_589_nm": 2.46, "refractive_index_at_589_nm_by_polarisation": {"across c": 2.55, "along c": 2.26}, "birefringence_at_long_wavelengths": 0.147, "birefringence_at_589_nm": 0.291, "abbe_number": null, "onset_of_direct_absorption_at_1_per_μm_eV": 2.37, "onset_above_band_gap_eV": 0.1, "onset_of_direct_absorption_at_10_per_μm_eV": 2.52, "direct_absorption_at_589_nm_per_μm": 0, "efficiency_of_an_ideal_solar_cell_0.5_μm_thick_by_direct_absorption_percent": 13.7}, "ground_state": {"method": "r²SCAN+U+rVV10", "program": "dft", "energy_above_hull_meV_per_atom": 10, "magnetic_order": "ferromagnetic", "kind_of_order_is_decided_in_this_method": false}, "notes_on_the_results": {"notes": ["Every transition is moved up by 0.85 eV, which makes the least direct gap 2.37 eV, as in HSE06. The band gap in HSE06 is 2.27 eV, and without phonons nothing is absorbed between the two.", "The transition across r²SCAN+U+rVV10's least direct gap, at M, is weak: its Kane energy 2|p|²/m is 0.05 eV, as a mean over polarisations (0.07 across c and 0.00 along c). The first transition at that point whose mean Kane energy is 1 eV or more lies 2.57 eV higher.", "The polarisations' onsets lie close together: their spread, from where one reaches 1 per μm to where all do, is 0.07 eV.", "Up to 9 eV, the mean ε₂, smoothed by 0.1 eV, has peaks of 2.9 at 2.7 eV, 5.1 at 4.3 eV and 5.3 at 5.5 eV.", "The mean index rises by 0.3647 from 656 to 486 nm, for an Abbe number of 4.0, which doesn't count, since the crystal absorbs at or near those wavelengths.", "Sunlight (AM1.5G) offers 9.4 mA/cm² above the band gap of 2.27 eV, of which a film 500 nm thick on a mirror, with no reflection at its front, absorbs 7.6 by direct transitions. With only the radiative loss of a perfect absorber with that gap, a film's efficiency would be 13.7%.", "The remaining notes are on the crystal's structure and ground state.", "The crystal's relaxation began in space group P3m1 with 11 atoms in the primitive cell, and didn't keep that symmetry.", "The magnetic order is undecided, since an order that lay near or below parallel spins in rougher runs has no final run on this structure."]}, "run_times": {"this_property": ["HSE06 single point with band energies (11 atoms, 36 k-points, bands at 7 k-points, spin-polarised): 2.0 min on 16 vCPUs (AMD EPYC).", "r²SCAN+U+rVV10 single point with independent-particle optics (11 atoms, 150 k-points, 121 bands, k·p interpolation between the k-points, spin-polarised): 1.9 min on 16 vCPUs (AMD EPYC).", "r²SCAN+U+rVV10 single point with independent-particle optics (11 atoms, 150 k-points, 1 k-point for the optics, 36 empty bands, spin-polarised): 2.8 min on 16 vCPUs (AMD EPYC).", "Together these used 1.8 vCPU-hours."]}}